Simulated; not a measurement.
{"formula": "Rb2Ni2UTe4", "space_group": "P-1", "property": "band gap", "method": {"name": "HSE06, without phonons or spin–orbit coupling", "program": "dft", "known_error": "We have no test on such magnets, and in our tests on four magnetic dioxides of actinides HSE06 missed the measured gap by 0.3 eV on average."}, "notes": ["Whether the gap is direct is judged in the zone of the magnetic cell, which is twice as large as the crystal's primitive cell and folds its bands.", "HSE06 can open a false gap in a magnetic chalcogenide, pnictide or intermetallic compound of V, Cr, Fe, Co or Ni that is really a metal, or make a real gap far too wide: in one of our tests three times the measured one.", "Spin–orbit coupling, which is left out, splits a partly filled f shell, and may change this gap markedly.", "The remaining notes are on the crystal's structure and ground state.", "A partly filled 5f shell has several states in r²SCAN, and a calculation can end in one that is up to 0.1 eV per atom above the lowest, with another gap and another ranking of the magnetic orders. An order of the 5f electrons can distort a crystal far more here than it really does: in our tests it strained a cubic one by 3.5%.", "The ground state's moments on uranium are the spins alone, without the orbital moments that spin–orbit coupling brings. The real moments on uranium, and their order, may be quite different, or they may vanish.", "r²SCAN's large moments can open a gap in a chalcogenide or pnictide of Fe, Co or Ni that is really a metal, as FeSe is, though a real gap may also be over twice as wide.", "r²SCAN+rVV10 can choose the wrong magnetic order, or give one to a crystal that really has none."], "caution": "The crystal's structure or ground state is in some doubt; see the notes after the results.", "values": {"band_gap_eV": 1.29, "gap_type": "indirect", "least_direct_gap_eV": 1.45, "band_gap_with_spin_orbit_eV": null}, "structure": {"cell": {"a": 4.257, "b": 8.172, "c": 8.689, "alpha": 71.11, "beta": 89.65, "gamma": 75.16}, "sites": [["Rb", "2i", 0.1229, 0.7358, 0.5483], ["Ni", "2i", 0.2627, 0.3836, 0.0065], ["U", "1a", 0, 0, 0], ["Te", "2i", 0.2309, 0.5945, 0.1753], ["Te", "2i", 0.4673, 0.0593, 0.2309]], "relaxed_in": "r²SCAN+rVV10", "starting_structure": "a calculated one from the Alexandria database"}, "ground_state": {"method": "r²SCAN+rVV10", "program": "dft", "energy_above_hull_meV_per_atom": 55, "band_gap_eV": 0.26, "band_gap_with_spin_orbit_eV": 0.23, "magnetic_order": "antiferromagnetic"}, "notes_on_the_results": {"notes": ["HSE06 with spin–orbit coupling isn't set up here for magnets. The change that the coupling makes in r²SCAN+rVV10 would leave a gap of 1.25 eV, but what it does to this partly filled shell there needn't hold in HSE06.", "The remaining notes are on the crystal's structure and ground state.", "The crystal's relaxation began in space group C2/m with 9 atoms in the primitive cell, and didn't keep that symmetry.", "The pattern of the opposed spins is in doubt, since the order that was lowest in rougher runs seems to lack a change of structure by which the ground state gained.", "Against the structure on which the magnetic orders were first compared, the lowest one's relaxation strains the crystal by up to 1.1% and shifts atoms by up to 0.20 Å.", "The ground state's band edges weren't searched for again with spin–orbit coupling, so its gap with that may be too wide."]}, "run_times": {"this_property": ["HSE06 single point with band energies, with its SCF unconverged, 3 runs (18 atoms, 18 k-points, bands at 9 k-points, spin-polarised): 2.2 to 6.0 min each on 32 vCPUs, summing to 11 min.", "HSE06 single point with band energies (18 atoms, 18 k-points, bands at 9 k-points, spin-polarised): 42 min on 32 vCPUs (Intel Xeon).", "PBEsol+U single point, 2 runs (18 atoms, 8 k-points, spin-polarised): 30 s to 13 min each on 4 vCPUs (Intel Xeon).", "PBEsol+U search for the lowest filling of the orbitals (18 atoms, 8 k-points, spin-polarised, light settings): 8.3 min on 4 vCPUs (Intel Xeon).", "Together these used 29 vCPU-hours."]}}